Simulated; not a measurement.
{"formula": "Zn5Se4S", "space_group": "R3m", "property": "vacancy", "of": {"defect": "Se vacancy", "site": ["Se", "3a", 0, 0, 0.1474], "charge": 0}, "method": {"name": "r²SCAN supercell, relaxed in a fixed cell", "program": "dft", "known_error": "In 25 pure metals the vacancy's energy was 0.3 eV from the measured one on average and up to 1.1 eV off, and five vacancies other than O's in compounds with a gap were 0.2 to 1.1 eV too low; no alloy or metallic compound was checked, and of magnetic compounds only two oxides, whose O vacancies were 0.3 and 0.9 eV too high."}, "notes": ["It is in a supercell of 70 atoms that repeats every 10.5 Å.", "In the compound the chemical potential of Se is at most its element's, and wherever it is lower, the vacancy costs less by as much.", "Only the neutral defect was calculated, though in a crystal with a gap a charged one may cost less.", "An element's sites are numbered in the order in which the structure lists them.", "The remaining notes are on the crystal's structure and ground state.", "The gap in r²SCAN is typically 20 to 30% too narrow, by our tests."], "values": {"formation_energy_with_its_atom_put_in_its_element_eV": 3.84, "the_same_with_no_atom_moved_eV": 4.54, "element_as": "trigonal Se (space group P3_121)", "change_of_net_moment_muB": 0.0}, "structure": {"cell": {"a": 3.967, "c": 48.601}, "sites": [["Zn", "3a", 0, 0, 0], ["Zn", "3a", 0, 0, 0.1978], ["Zn", "3a", 0, 0, 0.3956], ["Zn", "3a", 0, 0, 0.5988], ["Zn", "3a", 0, 0, 0.7968], ["Se", "3a", 0, 0, 0.1474], ["Se", "3a", 0, 0, 0.5484], ["Se", "3a", 0, 0, 0.7464], ["Se", "3a", 0, 0, 0.9494], ["S", "3a", 0, 0, 0.3476]], "relaxed_in": "r²SCAN", "starting_structure": "a calculated one from the Materials Project"}, "ground_state": {"method": "r²SCAN", "program": "dft", "energy_above_hull_meV_per_atom": 8, "magnetic_order": "none"}, "notes_on_the_results": {"notes": ["Of the sites that DFT relaxed, the cheapest is Se1.", "Relaxing moves the nearest atoms: 4 Zn by between 0.57 Å inwards and 0.48 Å outwards. The distances that shorten by 0.4 Å or more, to under 3.6 Å, are 3 Zn–Zn from 3.97 to 2.93 Å.", "The crystal's gap in r²SCAN is 1.89 eV, and the vacancy leaves no level deep in it, and no free electrons or holes. Its filled levels lie in the valence band or near it, so any electrons that it frees have gone there.", "A learned potential (PET-OMat) gave DFT its first guesses. It also pushed the atoms around this vacancy to look for other minima, and the lowest that it reached in that way led DFT to the same energy as another starting structure. From the undistorted crystal, DFT reached the same energy. Also relaxed: Se2, at the same energy (its largest move is Zn's 0.61 Å and its tightest new contact is Zn–Zn at 2.92 Å); Se4, 0.01 eV higher (its largest move is Zn's 0.61 Å and its tightest new contact is Zn–Zn at 2.91 Å); Se3 from its first guess, 0.06 eV higher (its largest move is Zn's 0.59 Å and its tightest new contact is Zn–Zn at 2.94 Å); Se3 from the undistorted crystal, 0.20 eV higher."]}, "run_times": {"this_property": ["The learned potential PET-OMat, relaxations of a supercell with a vacancy (69 atoms, 4 defect positions): 53 s on 16 vCPUs (Intel Xeon).", "r²SCAN relaxation in a fixed cell, 13 runs (4 k-points): from 1.9 min (69 atoms, 4 steps) to 9.2 min (69 atoms, 10 steps) on 16 vCPUs, summing to 59 min.", "r²SCAN single point, 32 runs (69 atoms): from 47 s (4 k-points) to 3.4 min (4 k-points, spin-polarised) on 16 vCPUs, summing to 53 min.", "r²SCAN single point, 2 runs (10 atoms): 18 s (28 k-points) and 40 s (84 k-points) on 4 vCPUs (AMD EPYC).", "Together these used 30 vCPU-hours.", "Its runs, timed or not, include those on the perfect crystal, but not any shared ones behind its element's energy."]}}